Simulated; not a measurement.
{"material": "amorphous BaO on SiGe", "family": "amorphous insulators on silicon, germanium and other cubic channels", "design": {"channel": "SiGe", "host": "Ba", "guest": null, "share": 0.1, "nitrogen": 0}, "what": "one periodic stack of partly crystallised BaO and SiGe(001), with two interfaces", "formula": "Ba51Ge44O67Si44", "method": "A stack is periodic, with two abrupt interfaces on SiGe(001), and has no native oxide, interlayer, hydrogen or fixed charge. The insulator has just enough extra anions to take the electrons of the faces' cut bonds. The channel is an unstrained, ordered cell of eight atoms, and not a random alloy. The insulator was melted and quenched between the faces by the learned potential PET-MAD, with every mass set to 25 u, under restraints that keep the channel whole, its back bonds free of anions, the anions apart and the film unpolarised. Then r²SCAN relaxed it for up to about eight steps at one k-point, with the channel's inner planes held, and lined up the two sides by the potentials at their atoms. The insulator's edges are medians over 6 cells of the glass alone, which PET-MAD quenched and r²SCAN relaxed. They are from PBE0 with 1/ε∞ of exact exchange, in one snapshot of PET-MAD's zero-point and 300 K vibrations. The channel's edges are HSE06's at r²SCAN's lattice, with the valence edge raised as spin–orbit coupling raises r²SCAN's. The code is our DFT code, but for the channel's lattice and spin–orbit shift and the glass's ε∞, which are VASP's.", "check_against_measurements": {"summary": "This method failed its check, against internal photoemission from one group on 12 channels and photoemission from seven groups on silicon. Between channels, a change in the insulator's conduction edge over the channel's valence edge was 0.68 eV off (root mean square), where 0.5 was allowed and predicting no change gives 0.70. A change of insulator was 0.69 eV off for electrons, against 0.64, and 0.87 for holes, against 0.92. Without silica, both were about twice as far off as predicting no change. Against internal photoemission, the conduction edges of insulators other than silica lay 0.5 eV too low on silicon, on average, and 0.5 eV too high on germanium. Barriers for holes were 0.7 eV too high on average, and Al₂O₃'s and HfO₂'s on silicon 0.9 to 2.3 eV too high. Nine of the alloy channels weren't compared, SiGe among them. The channel's gap, which the barrier for electrons subtracts, is unchecked, as are the density, the permittivity and the bonds.", "properties": {}}, "caveats": ["The potential feels no long-range field, and it sets where the ions near the interface end up, and so the interface's dipole. Melting eight pairs again in r²SCAN moved their mean barriers by up to 0.7 eV, and the standard errors leave that out.", "A stack has a gap if r²SCAN gives it over 0.3 eV at its one k-point. The others are averaged in, and the mean is unsound if they are the majority.", "By our own rule, a cell is partly crystallised if its cations' strongest Bragg peak is over half a perfect crystal's. Glassy ones have 0.15 to 0.4 of it, and some lie between.", "The hybrid's gaps of these glasses can miss those of real films by about 2 eV either way. Silica's is 9.9 eV against a measured 8.9 (Afanas'ev and Stesmans, 2000)."], "this_stack": {"electron_barrier_ev": 1.075, "hole_barrier_ev": 1.741, "r2scan_gap_at_one_k_point_ev": 1.075}, "mean_of_all_stacks": {"electron_barrier_ev": 0.927, "hole_barrier_ev": 1.889, "percent_with_a_gap": 80.0}, "partly_crystallised": true, "strongest_bragg_peak_of_the_cations": 0.55, "mean_atom_of_the_channel_faces": {"bonds_to_insulator_anions": 2.0, "bonds_to_insulator_cations": 0.0, "bonds_along_the_face": 0.0, "share_with_under_four_bonds": 0.0}, "largest_force_left_ev_angstrom": 0.191, "quench_ps": 13.8, "structure_from_learned_potential": {"lattice_angstrom": [[11.106, 0.0, 0.0], [0.0, 11.106, 0.0], [0.0, 0.0, 38.11]], "sites_fractional": [["Si", 0.0203, 0.0204, 0.367], ["Ge", 0.2341, 0.2324, 0.3602], ["Si", 0.9687, 0.4773, 0.3684], ["Ge", 0.2613, 0.7593, 0.3608], ["Si", 0.4709, 0.974, 0.3675], ["Ge", 0.7594, 0.2601, 0.3601], ["Si", 0.5226, 0.5266, 0.368], ["Ge", 0.7389, 0.7354, 0.363], ["Si", 0.1131, 0.3797, 0.3296], ["Ge", 0.3809, 0.1169, 0.3275], ["Si", 0.1154, 0.8771, 0.3289], ["Ge", 0.3853, 0.6215, 0.3277], ["Si", 0.614, 0.3804, 0.3291], ["Ge", 0.8842, 0.1212, 0.3273], ["Si", 0.6161, 0.8771, 0.33], ["Ge", 0.88, 0.6191, 0.3283], ["Si", 0.0036, 0.2509, 0.2913], ["Ge", 0.2445, 0.998, 0.2914], ["Si", 0.0012, 0.7481, 0.2923], ["Ge", 0.246, 0.4998, 0.2929], ["Si", 0.5017, 0.249, 0.2922], ["Ge", 0.7454, 0.9992, 0.2928], ["Si", 0.5043, 0.7508, 0.2914], ["Ge", 0.745, 0.4994, 0.2917], ["Si", 0.1223, 0.125, 0.255], ["Ge", 0.3778, 0.375, 0.255], ["Si", 0.1223, 0.625, 0.255], ["Ge", 0.3778, 0.875, 0.255], ["Si", 0.6223, 0.125, 0.255], ["Ge", 0.8778, 0.375, 0.255], ["Si", 0.6223, 0.625, 0.255], ["Ge", 0.8778, 0.875, 0.255], ["Si", 0.0027, 0.0, 0.2186], ["Ge", 0.2472, 0.25, 0.2186], ["Si", 0.0027, 0.5, 0.2186], ["Ge", 0.2472, 0.75, 0.2186], ["Si", 0.5027, 0.0, 0.2186], ["Ge", 0.7472, 0.25, 0.2186], ["Si", 0.5027, 0.5, 0.2186], ["Ge", 0.7472, 0.75, 0.2186], ["Si", 0.1223, 0.375, 0.1821], ["Ge", 0.3778, 0.125, 0.1821], ["Si", 0.1223, 0.875, 0.1821], ["Ge", 0.3778, 0.625, 0.1821], ["Si", 0.6223, 0.375, 0.1821], ["Ge", 0.8778, 0.125, 0.1821], ["Si", 0.6223, 0.875, 0.1821], ["Ge", 0.8778, 0.625, 0.1821], ["Si", 0.0027, 0.25, 0.1457], ["Ge", 0.2472, 0.0, 0.1457], ["Si", 0.0027, 0.75, 0.1457], ["Ge", 0.2472, 0.5, 0.1457], ["Si", 0.5027, 0.25, 0.1457], ["Ge", 0.7472, 0.0, 0.1457], ["Si", 0.5027, 0.75, 0.1457], ["Ge", 0.7472, 0.5, 0.1457], ["Si", 0.1223, 0.125, 0.1093], ["Ge", 0.3778, 0.375, 0.1093], ["Si", 0.1223, 0.625, 0.1093], ["Ge", 0.3778, 0.875, 0.1093], ["Si", 0.6223, 0.125, 0.1093], ["Ge", 0.8778, 0.375, 0.1093], ["Si", 0.6223, 0.625, 0.1093], ["Ge", 0.8778, 0.875, 0.1093], ["Si", 0.0027, 0.0026, 0.0718], ["Ge", 0.2459, 0.2506, 0.0715], ["Si", 0.0011, 0.5024, 0.0734], ["Ge", 0.247, 0.7495, 0.0718], ["Si", 0.5005, 0.0035, 0.0739], ["Ge", 0.7509, 0.249, 0.0716], ["Si", 0.5059, 0.4992, 0.0721], ["Ge", 0.748, 0.7482, 0.0715], ["Si", 0.1178, 0.3797, 0.0365], ["Ge", 0.3833, 0.1293, 0.0359], ["Si", 0.1213, 0.8796, 0.035], ["Ge", 0.3844, 0.6251, 0.036], ["Si", 0.6278, 0.3778, 0.0349], ["Ge", 0.888, 0.1306, 0.0337], ["Si", 0.6193, 0.8801, 0.0381], ["Ge", 0.8832, 0.6251, 0.0348], ["Si", 0.9923, 0.278, 0.9963], ["Ge", 0.2698, 0.9894, 0.9988], ["Si", 0.0223, 0.7342, 0.9994], ["Ge", 0.236, 0.514, 0.0001], ["Si", 0.5247, 0.2346, 0.0003], ["Ge", 0.7318, 0.018, 0.0014], ["Si", 0.4833, 0.7765, 0.0022], ["Ge", 0.7748, 0.4828, 0.996], ["Ba", 0.5629, 0.0466, 0.7551], ["Ba", 0.4807, 0.7347, 0.7043], ["O", 0.2386, 0.8931, 0.478], ["O", 0.0648, 0.9149, 0.677], ["O", 0.0098, 0.5294, 0.4057], ["O", 0.6689, 0.6817, 0.5781], ["Ba", 0.9948, 0.7036, 0.8452], ["O", 0.7696, 0.9793, 0.9582], ["O", 0.4226, 0.2034, 0.6707], ["O", 0.4034, 0.6379, 0.8079], ["O", 0.2932, 0.2711, 0.4014], ["O", 0.9445, 0.5, 0.8703], ["Ba", 0.1799, 0.1598, 0.7875], ["Ba", 0.5063, 0.4877, 0.7669], ["Ba", 0.7767, 0.1267, 0.6025], ["O", 0.5889, 0.5133, 0.7015], ["O", 0.0119, 0.7844, 0.7743], ["Ba", 0.1692, 0.7023, 0.5215], ["Ba", 0.7241, 0.6012, 0.4513], ["Ba", 0.7956, 0.8018, 0.5335], ["O", 0.1331, 0.6403, 0.9903], ["Ba", 0.3136, 0.6025, 0.6112], ["O", 0.6295, 0.6222, 0.3786], ["Ba", 0.7619, 0.601, 0.6681], ["O", 0.3688, 0.9269, 0.7421], ["O", 0.0855, 0.6665, 0.6218], ["Ba", 0.9598, 0.2975, 0.6961], ["Ba", 0.6271, 0.2916, 0.6868], ["Ba", 0.2363, 0.1004, 0.4487], ["O", 0.2309, 0.1424, 0.556], ["Ba", 0.234, 0.4803, 0.4278], ["O", 0.2597, 0.471, 0.9558], ["Ba", 0.0185, 0.7648, 0.431], ["Ba", 0.5812, 0.7695, 0.8326], ["O", 0.2105, 0.3961, 0.6391], ["O", 0.7835, 0.3595, 0.6396], ["O", 0.9632, 0.7676, 0.962], ["Ba", 0.8433, 0.6406, 0.7576], ["O", 0.4245, 0.1821, 0.4819], ["Ba", 0.6795, 0.451, 0.5808], ["O", 0.5367, 0.7289, 0.9661], ["O", 0.4692, 0.2842, 0.9647], ["O", 0.7397, 0.5293, 0.9529], ["O", 0.7515, 0.7851, 0.7133], ["Ba", 0.0052, 0.1194, 0.5308], ["O", 0.1094, 0.4868, 0.5466], ["O", 0.2939, 0.6119, 0.7226], ["O", 0.9346, 0.5204, 0.705], ["O", 0.797, 0.7731, 0.4044], ["O", 0.9115, 0.1048, 0.8971], ["Ba", 0.2515, 0.757, 0.7732], ["Ba", 0.0244, 0.449, 0.6063], ["O", 0.5277, 0.2603, 0.7774], ["Ba", 0.7368, 0.213, 0.9226], ["O", 0.5, 0.687, 0.8894], ["O", 0.1001, 0.2786, 0.4757], ["Ba", 0.9354, 0.2148, 0.4321], ["Ba", 0.2722, 0.0297, 0.6915], ["Ba", 0.2781, 0.3492, 0.5209], ["O", 0.8515, 0.2718, 0.5566], ["Ba", 0.6567, 0.2191, 0.5151], ["Ba", 0.5033, 0.6098, 0.525], ["Ba", 0.28, 0.2456, 0.9279], ["O", 0.7215, 0.1975, 0.401], ["Ba", 0.0861, 0.8863, 0.6122], ["Ba", 0.9396, 0.4404, 0.5072], ["O", 0.0638, 0.2311, 0.9626], ["Ba", 0.2947, 0.3766, 0.6987], ["Ba", 0.3667, 0.2449, 0.6065], ["O", 0.731, 0.2543, 0.8544], ["Ba", 0.7166, 0.9649, 0.4364], ["Ba", 0.3363, 0.7995, 0.9206], ["O", 0.5781, 0.0807, 0.5723], ["O", 0.7969, 0.7859, 0.8653], ["Ba", 0.7095, 0.491, 0.8643], ["O", 0.7045, 0.521, 0.799], ["O", 0.1583, 0.2109, 0.7242], ["O", 0.9719, 0.1697, 0.8046], ["O", 0.3138, 0.5858, 0.4831], ["O", 0.3677, 0.8733, 0.3771], ["O", 0.2226, 0.7007, 0.402], ["Ba", 0.3794, 0.0034, 0.5296], ["O", 0.8686, 0.3723, 0.3772], ["O", 0.392, 0.7853, 0.6483], ["Ba", 0.0092, 0.2797, 0.8629], ["O", 0.6197, 0.7758, 0.479], ["O", 0.3713, 0.8639, 0.9907], ["O", 0.4505, 0.4316, 0.5735], ["O", 0.8192, 0.1076, 0.4797], ["O", 0.5026, 0.389, 0.8866], ["O", 0.8814, 0.3638, 0.9817], ["Ba", 0.5123, 0.2585, 0.4242], ["Ba", 0.503, 0.5062, 0.943], ["O", 0.9652, 0.9848, 0.4046], ["O", 0.3604, 0.7714, 0.5598], ["Ba", 0.7341, 0.7664, 0.9302], ["O", 0.1232, 0.1224, 0.3777], ["O", 0.9289, 0.6775, 0.4886], ["O", 0.2425, 0.2644, 0.8558], ["O", 0.6308, 0.1402, 0.9886], ["O", 0.6063, 0.9995, 0.8168], ["O", 0.4663, 0.4833, 0.4044], ["Ba", 0.104, 0.6776, 0.6894], ["Ba", 0.3333, 0.5254, 0.8602], ["Ba", 0.0407, 0.5538, 0.9285], ["Ba", 0.3975, 0.7788, 0.4464], ["Ba", 0.4992, 0.2089, 0.8426], ["Ba", 0.5284, 0.852, 0.6006], ["O", 0.7883, 0.17, 0.7234], ["O", 0.9128, 0.9623, 0.5732], ["Ba", 0.7766, 0.2883, 0.7867], ["Ba", 0.8236, 0.017, 0.8408], ["Ba", 0.0034, 0.0027, 0.9457], ["O", 0.175, 0.6828, 0.8898], ["Ba", 0.9093, 0.9519, 0.7247], ["O", 0.5104, 0.0245, 0.4051], ["O", 0.244, 0.0222, 0.954], ["O", 0.6887, 0.4549, 0.5048]]}, "structure_after_r2scan": {"lattice_angstrom": [[11.106, 0.0, 0.0], [0.0, 11.106, 0.0], [0.0, 0.0, 38.11]], "sites_fractional": [["Si", 0.0193, 0.0212, 0.366], ["Ge", 0.2333, 0.2322, 0.3607], ["Si", 0.9698, 0.478, 0.3668], ["Ge", 0.2628, 0.762, 0.3605], ["Si", 0.4715, 0.9764, 0.3664], ["Ge", 0.76, 0.2637, 0.3602], ["Si", 0.522, 0.5253, 0.3661], ["Ge", 0.7383, 0.7343, 0.3608], ["Si", 0.114, 0.3771, 0.3294], ["Ge", 0.3797, 0.1199, 0.3274], ["Si", 0.1156, 0.8759, 0.3288], ["Ge", 0.3833, 0.6234, 0.3271], ["Si", 0.6148, 0.3786, 0.3283], ["Ge", 0.8827, 0.124, 0.3272], ["Si", 0.6162, 0.8772, 0.3294], ["Ge", 0.8802, 0.6196, 0.327], ["Si", 0.0032, 0.2506, 0.2908], ["Ge", 0.2446, 0.9979, 0.2914], ["Si", 0.0014, 0.7488, 0.2915], ["Ge", 0.2457, 0.4988, 0.2925], ["Si", 0.5011, 0.2491, 0.2915], ["Ge", 0.7457, 0.9994, 0.2924], ["Si", 0.5037, 0.7508, 0.2909], ["Ge", 0.7451, 0.4983, 0.2911], ["Si", 0.1223, 0.125, 0.255], ["Ge", 0.3778, 0.375, 0.255], ["Si", 0.1223, 0.625, 0.255], ["Ge", 0.3778, 0.875, 0.255], ["Si", 0.6223, 0.125, 0.255], ["Ge", 0.8778, 0.375, 0.255], ["Si", 0.6223, 0.625, 0.255], ["Ge", 0.8778, 0.875, 0.255], ["Si", 0.0027, 0.0, 0.2186], ["Ge", 0.2472, 0.25, 0.2186], ["Si", 0.0027, 0.5, 0.2186], ["Ge", 0.2472, 0.75, 0.2186], ["Si", 0.5027, 0.0, 0.2186], ["Ge", 0.7472, 0.25, 0.2186], ["Si", 0.5027, 0.5, 0.2186], ["Ge", 0.7472, 0.75, 0.2186], ["Si", 0.1223, 0.375, 0.1821], ["Ge", 0.3778, 0.125, 0.1821], ["Si", 0.1223, 0.875, 0.1821], ["Ge", 0.3778, 0.625, 0.1821], ["Si", 0.6223, 0.375, 0.1821], ["Ge", 0.8778, 0.125, 0.1821], ["Si", 0.6223, 0.875, 0.1821], ["Ge", 0.8778, 0.625, 0.1821], ["Si", 0.0027, 0.25, 0.1457], ["Ge", 0.2472, 0.0, 0.1457], ["Si", 0.0027, 0.75, 0.1457], ["Ge", 0.2472, 0.5, 0.1457], ["Si", 0.5027, 0.25, 0.1457], ["Ge", 0.7472, 0.0, 0.1457], ["Si", 0.5027, 0.75, 0.1457], ["Ge", 0.7472, 0.5, 0.1457], ["Si", 0.1223, 0.125, 0.1093], ["Ge", 0.3778, 0.375, 0.1093], ["Si", 0.1223, 0.625, 0.1093], ["Ge", 0.3778, 0.875, 0.1093], ["Si", 0.6223, 0.125, 0.1093], ["Ge", 0.8778, 0.375, 0.1093], ["Si", 0.6223, 0.625, 0.1093], ["Ge", 0.8778, 0.875, 0.1093], ["Si", 0.0028, 0.0013, 0.0724], ["Ge", 0.2465, 0.2503, 0.072], ["Si", 0.001, 0.5017, 0.0737], ["Ge", 0.2468, 0.7486, 0.0725], ["Si", 0.4999, 0.0033, 0.074], ["Ge", 0.7498, 0.2492, 0.0723], ["Si", 0.5042, 0.4994, 0.0728], ["Ge", 0.7484, 0.7486, 0.0723], ["Si", 0.1183, 0.3784, 0.0369], ["Ge", 0.3816, 0.1287, 0.036], ["Si", 0.1213, 0.8769, 0.0358], ["Ge", 0.3831, 0.6247, 0.0367], ["Si", 0.6237, 0.3761, 0.036], ["Ge", 0.8852, 0.1279, 0.0349], ["Si", 0.6192, 0.8779, 0.0388], ["Ge", 0.8815, 0.6244, 0.0357], ["Si", 0.9876, 0.2759, 0.9984], ["Ge", 0.2711, 0.9834, 0.0001], ["Si", 0.0219, 0.7316, 0.0003], ["Ge", 0.2345, 0.5153, 0.0007], ["Si", 0.5236, 0.234, 0.0005], ["Ge", 0.7289, 0.0169, 0.0025], ["Si", 0.4849, 0.7734, 0.0029], ["Ge", 0.7694, 0.4813, 0.9984], ["Ba", 0.5107, 0.0349, 0.7593], ["Ba", 0.4704, 0.7202, 0.7064], ["O", 0.2381, 0.8982, 0.4794], ["O", 0.0274, 0.9287, 0.6753], ["O", 0.0156, 0.5315, 0.4034], ["O", 0.6843, 0.6714, 0.5691], ["Ba", 0.964, 0.6659, 0.8464], ["O", 0.7667, 0.9782, 0.9595], ["O", 0.3924, 0.1995, 0.6717], ["O", 0.3874, 0.6261, 0.8064], ["O", 0.2902, 0.2713, 0.402], ["O", 0.9203, 0.4556, 0.8769], ["Ba", 0.1641, 0.1457, 0.7829], ["Ba", 0.4962, 0.4663, 0.7707], ["Ba", 0.7621, 0.1325, 0.601], ["O", 0.5522, 0.4994, 0.7049], ["O", 0.9985, 0.7272, 0.7808], ["Ba", 0.1742, 0.7087, 0.5215], ["Ba", 0.7203, 0.5966, 0.4465], ["Ba", 0.7971, 0.8065, 0.5262], ["O", 0.1346, 0.6425, 0.9894], ["Ba", 0.3221, 0.604, 0.6093], ["O", 0.6293, 0.6209, 0.3761], ["Ba", 0.7148, 0.5913, 0.6654], ["O", 0.2893, 0.972, 0.7528], ["O", 0.0918, 0.6836, 0.6196], ["Ba", 0.9283, 0.2958, 0.6922], ["Ba", 0.5977, 0.2785, 0.6875], ["Ba", 0.2309, 0.1037, 0.4502], ["O", 0.2217, 0.1433, 0.5573], ["Ba", 0.2359, 0.4843, 0.4272], ["O", 0.2605, 0.4738, 0.9567], ["Ba", 0.019, 0.7641, 0.429], ["Ba", 0.5419, 0.7616, 0.8399], ["O", 0.206, 0.4026, 0.6351], ["O", 0.7446, 0.3494, 0.6392], ["O", 0.96, 0.7673, 0.9636], ["Ba", 0.8254, 0.6164, 0.7547], ["O", 0.4173, 0.1827, 0.4815], ["Ba", 0.6745, 0.4434, 0.5785], ["O", 0.5421, 0.719, 0.9683], ["O", 0.4694, 0.283, 0.9647], ["O", 0.7395, 0.5266, 0.9551], ["O", 0.7241, 0.77, 0.7137], ["Ba", 0.9958, 0.1262, 0.53], ["O", 0.1064, 0.4944, 0.5454], ["O", 0.2591, 0.6316, 0.7156], ["O", 0.9068, 0.5173, 0.6971], ["O", 0.7988, 0.7703, 0.4018], ["O", 0.9085, 0.0821, 0.897], ["Ba", 0.2225, 0.7481, 0.7729], ["Ba", 0.0224, 0.4688, 0.6047], ["O", 0.4937, 0.2406, 0.782], ["Ba", 0.7432, 0.206, 0.9232], ["O", 0.4399, 0.673, 0.8929], ["O", 0.0914, 0.2808, 0.477], ["Ba", 0.9353, 0.2155, 0.4316], ["Ba", 0.229, 0.05, 0.6928], ["Ba", 0.2719, 0.3518, 0.5214], ["O", 0.8396, 0.2785, 0.5553], ["Ba", 0.6518, 0.2158, 0.5116], ["Ba", 0.5067, 0.605, 0.5209], ["Ba", 0.2717, 0.2411, 0.9307], ["O", 0.7211, 0.2023, 0.401], ["Ba", 0.0643, 0.9013, 0.6102], ["Ba", 0.9337, 0.447, 0.5058], ["O", 0.0526, 0.2324, 0.9631], ["Ba", 0.2738, 0.3945, 0.6963], ["Ba", 0.36, 0.2464, 0.6059], ["O", 0.712, 0.2223, 0.8572], ["Ba", 0.7202, 0.9636, 0.4327], ["Ba", 0.2813, 0.7623, 0.9282], ["O", 0.5681, 0.094, 0.5702], ["O", 0.7631, 0.7546, 0.8673], ["Ba", 0.6966, 0.4657, 0.8616], ["O", 0.7071, 0.4744, 0.796], ["O", 0.1299, 0.2281, 0.7222], ["O", 0.9485, 0.1268, 0.803], ["O", 0.312, 0.5934, 0.4814], ["O", 0.3666, 0.8782, 0.3761], ["O", 0.2268, 0.7043, 0.4019], ["Ba", 0.3764, 0.0063, 0.5316], ["O", 0.8654, 0.3788, 0.3771], ["O", 0.4759, 0.7285, 0.6445], ["Ba", 0.0027, 0.2478, 0.86], ["O", 0.621, 0.7755, 0.4749], ["O", 0.3751, 0.8621, 0.9911], ["O", 0.4446, 0.4355, 0.5704], ["O", 0.8225, 0.1012, 0.4779], ["O", 0.4903, 0.3871, 0.8843], ["O", 0.8761, 0.3626, 0.9853], ["Ba", 0.5113, 0.26, 0.4244], ["Ba", 0.4998, 0.5037, 0.9408], ["O", 0.9615, 0.9849, 0.4032], ["O", 0.375, 0.7696, 0.5583], ["Ba", 0.7365, 0.7613, 0.9339], ["O", 0.1236, 0.1204, 0.3772], ["O", 0.9283, 0.6765, 0.4847], ["O", 0.2335, 0.2504, 0.8639], ["O", 0.6303, 0.1398, 0.9897], ["O", 0.5771, 0.9815, 0.8184], ["O", 0.4679, 0.4816, 0.4029], ["Ba", 0.0648, 0.6869, 0.6864], ["Ba", 0.3077, 0.5112, 0.8605], ["Ba", 0.0132, 0.5204, 0.9323], ["Ba", 0.3975, 0.7882, 0.4462], ["Ba", 0.4743, 0.1919, 0.8476], ["Ba", 0.5578, 0.8388, 0.5955], ["O", 0.7611, 0.1573, 0.7215], ["O", 0.8963, 0.9659, 0.5709], ["Ba", 0.7528, 0.2464, 0.7874], ["Ba", 0.8001, 0.9927, 0.8433], ["Ba", 0.0007, 0.9995, 0.9483], ["O", 0.1358, 0.6515, 0.8906], ["Ba", 0.866, 0.9496, 0.7231], ["O", 0.5136, 0.0262, 0.4039], ["O", 0.2366, 0.0161, 0.9561], ["O", 0.6828, 0.4415, 0.496]]}, "definitions": "The barrier for holes is the channel's valence edge less the insulator's, and that for electrons is the insulator's conduction edge less the channel's. By our own rule, the glass's valence edge passes over one filled level for every 20 anions, which in oxides usually puts it 0.2 to 0.7 eV under the highest, and with nitrogen can put it further. Its conduction edge passes over up to as many empty levels that are spread over fewer than ten atoms.", "run_times": ["r²SCAN and HSE06 on the channel's crystal in our DFT code (8 atoms): 40 s on 16 vCPUs (AMD EPYC).", "melt, quench and vibrations of the glass with PET-MAD, 6 runs (88 atoms): 935 to 1,506 s each on 4 vCPUs (AMD EPYC).", "r²SCAN relaxation of the glass in our DFT code, 6 runs (88 atoms): 201 to 2,735 s each on 16 vCPUs (AMD EPYC, Intel Xeon).", "levels of the glass in our DFT code, once with HSE06 and twice with dielectric-dependent PBE0, 6 runs (88 atoms): 299 to 526 s each on 16 vCPUs (AMD EPYC, Intel Xeon).", "melt and quench of the insulator on the channel with PET-MAD, 10 runs (206 atoms): 515 to 1,121 s each on 16 vCPUs (AMD EPYC, Intel Xeon).", "r²SCAN relaxation of the stack in our DFT code, 10 runs (206 atoms): 243 to 669 s each on 16 vCPUs (AMD EPYC, Intel Xeon)."]}